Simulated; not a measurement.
{"formula": "CuRuBr6", "space_group": "C2/m", "property": "effective masses", "method": {"name": "r²SCAN+rVV10 without spin–orbit coupling or phonons, as the bare bands' conductivity masses, averaged over each edge's carriers at 300 K", "program": "The DFT code and BoltzTraP2 26.3.1", "known_error": "We have no test on magnets or on bands as narrow as its holes', whose masses depend strongly on the functional, and whose real carriers often hop as small polarons."}, "notes": ["A carrier's mass is the harmonic mean over directions.", "The distance to the next band is the least at one k-point, among the states within 0.1 eV of the edge.", "The moments are held in their order, which a real crystal may have lost at 300 K. Another order, even of nearly the same energy, can halve or double a heavy mass.", "The magnetic cell is 4 times as large as the crystal's primitive cell. That folds the bands, so the next band can be the same one, brought from another wavevector.", "The remaining notes are on the crystal's structure and ground state.", "r²SCAN binds monovalent Cu in halides too weakly against divalent Cu and the metal, by 0.3 to 0.5 eV for each Cu atom in our tests against measurement. So it makes the real CuCl, CuBr and CuI unstable, and halides with less Cu too stable.", "Without a U, the gap in r²SCAN+rVV10 of a compound with moments on an open d shell can be several times too narrow.", "r²SCAN+rVV10 can choose the wrong magnetic order, or give one to a crystal that really has none."], "caution": "Some of these results are doubtful; see the notes after them.", "structure": {"cell": {"a": 6.542, "b": 10.814, "c": 7.188, "beta": 123.1}, "sites": [["Cu", "2a", 0, 0, 0], ["Ru", "2c", 0, 0, 0.5], ["Br", "4i", 0.4417, 0, 0.7205], ["Br", "8j", 0.0026, 0.156, 0.2422]], "relaxed_in": "r²SCAN+rVV10", "starting_structure": "a calculated one from the Alexandria database"}, "values": {"electron_mass_mₑ": 1.8, "electron_masses_by_direction_mₑ": {"along [101]": 0.63, "at 5° from [10−1]": 24, "along b": 26}, "electron_mass_within_layers_mₑ": 1.2, "electron_density_of_states_mass_mₑ": 5.9, "effective_density_of_conduction_states_at_300_K_per_cm3": 3.6e+20, "distance_to_the_next_conduction_band_of_its_spin_eV": 0.0, "hole_mass_mₑ": 6.5, "hole_masses_by_direction_mₑ": {"at 13° from the normal to the ab plane": 5.9, "at 13° from a": 6.6, "along b": 7.1}, "hole_mass_within_layers_mₑ": 6.2, "hole_density_of_states_mass_mₑ": 5.8, "effective_density_of_valence_states_at_300_K_per_cm3": 3.5e+20, "distance_to_the_next_valence_band_of_its_spin_eV": 0.0}, "ground_state": {"method": "r²SCAN+rVV10", "program": "dft", "energy_above_hull_meV_per_atom": 3, "magnetic_order": "antiferromagnetic"}, "notes_on_the_results": {"notes": ["Two bands of one spin meet at the conduction bottom, to within 5 meV.", "HSE06 puts a band edge in another valley, so the masses may differ from these.", "The gap of these bands, 0.68 eV, is well under HSE06's, 1.44, but HSE06 can overstate the gaps of such compounds, so either may be the nearer.", "A check of the slopes at some points suggests that the interpolation makes the holes about 10% too heavy.", "The remaining notes are on the crystal's structure and ground state.", "The ground state leaves out spin–orbit coupling, which is strong on Ru, and can change or remove the moments, and with them the order and any gap."]}, "run_times": {"this_property": ["r²SCAN+rVV10 single point with band energies, 11 runs (32 atoms, 48 k-points, spin-polarised): from 46 s (bands at 1 k-point) to 7.0 min (bands at 160 k-points) on 16 vCPUs, summing to 44 min.", "BoltzTraP2, band interpolation and Boltzmann transport (32 atoms, 38 bands, 672 irreducible k-points): 15 s on 4 vCPUs (AMD EPYC).", "Together these used 12 vCPU-hours."]}}